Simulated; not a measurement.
{"formula": "BaPd2Ge2", "space_group": "I4/mmm", "property": "Bader charges", "method": {"name": "r²SCAN, with Bader's analysis of the density", "program": "our DFT code", "known_error": "In our tests on over 100 crystals, our DFT code's and VASP's mean charges of an element differed by 0.01 e in the median, and by about 0.3 e at most, in perchlorates, where our DFT code's match a calculation with all the electrons."}, "notes": ["A Bader charge is not an oxidation state: in a salt it's usually smaller, and in an alloy it also counts how the atoms share the space.", "Our own script averages the atoms' charges, and gives any maximum of the density on a bond between two like atoms of a non-metal or metalloid to those atoms.", "Electrons between the atoms, as in an electride, count as an atom's unless the density has a maximum there."], "caution": "The crystal's structure or ground state is in some doubt; see the notes after the results.", "structure": {"cell": {"a": 4.447, "c": 11.267}, "sites": [["Ba", "2a", 0, 0, 0], ["Pd", "4d", 0, 0.5, 0.25], ["Ge", "4e", 0, 0, 0.3527]], "relaxed_in": "r²SCAN", "starting_structure": "a calculated one from the Open Quantum Materials Database"}, "values": {"mean_charges_e": {"Ba": 1.33, "Pd": -0.56, "Ge": -0.1}, "mean_basin_volumes_Å3": {"Ba": 26.4, "Pd": 21.0, "Ge": 21.5}}, "ground_state": {"method": "r²SCAN", "program": "our DFT code", "energy_above_hull_meV_per_atom": 29, "magnetic_order": "none"}, "notes_on_the_results": {"notes": ["The remaining notes are on the crystal's structure and ground state.", "The crystal lies 29 meV per atom above another structure of this formula, one from Alexandria in space group Cmcm."]}, "run_times": {"this_property": ["Our DFT code, r²SCAN single point with Bader charges (5 atoms, 864 k-points): 11 s on 4 vCPUs (AMD EPYC)."]}}